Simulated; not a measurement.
{"material": "amorphous Nb₀.₆Al₀.₄O₂.₁ on GaN", "family": "amorphous insulators on GaN and silicon carbide", "design": {"channel": "GaN", "host": "Nb", "guest": "Al", "share": 0.4, "nitrogen": 0}, "what": "one periodic stack of amorphous Nb₀.₆Al₀.₄O₂.₁ and GaN(0001), with two interfaces", "formula": "Al14Ga120Nb22H18N120O85", "method": "Quenched from the melt with the learned potential PET-MAD, and partly relaxed in r²SCAN with the channel's inner planes held. The barriers use this stack's line-up, HSE06 edges for the channel, and dielectric-dependent PBE0 edges for the vibrating glass. The channel is two mirrored halves, whose backs are capped with hydrogen and face each other across a gap.", "check_against_measurements": {"summary": "Barriers for holes were compared with 18 photoemission values from three groups, mostly of simple oxides on GaN. A change of insulator within one group's values was 0.63 eV off, against 1.03 eV for predicting no change, but among the metal oxides alone it was hardly better than predicting no change. Barriers for electrons failed the same check (1.6 eV off, no better than no change), and oxynitrides, the interface's own dipole and the other properties are unchecked.", "properties": {"barrier for holes": {"bar": "missed, with an error in a change of 0.63 eV, where 0.5 was allowed and predicting no change gives 1.03", "least_change_taken_as_resolved": "0.65 eV"}}, "failed": {"barrier for electrons": "an error in a change of 1.63 eV, against a bar of 0.50 and 1.60 for predicting no change"}}, "known_limit": "Against 12 measured cases on GaN and SiC, ten of this method's conduction edges were within about 0.8 eV, as often high as low. MgO's was about 3 eV too low, and that of an oxide of Al and Ti 1.5 eV too high. So a change in the barrier for electrons between insulators was no better than predicting none.", "caveats": ["By our own rule, a cell is partly crystallised if its cations' strongest Bragg peak is over half a perfect crystal's. Glassy ones have 0.15 to 0.4 of it, and some lie between.", "The hybrid's gaps of these glasses can miss those of real films by about 2 eV either way. Silica's is 9.9 eV against a measured 8.9 (Afanas'ev and Stesmans, 2000), and MgO's barriers on GaN are 2.3 eV for holes and 0.1 for electrons, against a measured 1.2 and 2.8 (Supardan and colleagues, 2019)."], "quench_ps": 14.4, "partly_crystallised": false, "strongest_bragg_peak_of_the_cations": 0.263, "barriers_ev": {"electrons": 1.487, "holes": 0.991}, "r2scan_gap_at_one_k_point_ev": 2.021, "largest_force_left_ev_angstrom": 0.645, "structure_from_learned_potential": {"lattice_angstrom": [[9.567, 5.524, 0.0], [-9.567, 5.524, 0.0], [0.0, 0.0, 47.573]], "sites_fractional": [["Ga", 0.0045, 0.5014, 0.5866], ["Ga", 0.1688, 0.8333, 0.5902], ["Ga", 0.9981, 0.0015, 0.588], ["Ga", 0.1648, 0.3379, 0.5889], ["Ga", 0.3354, 0.6671, 0.5884], ["Ga", 0.3308, 0.1747, 0.591], ["Ga", 0.5018, 0.5046, 0.588], ["Ga", 0.6685, 0.8376, 0.5896], ["Ga", 0.5003, 0.0038, 0.5904], ["Ga", 0.6676, 0.336, 0.5896], ["Ga", 0.8373, 0.6721, 0.5876], ["Ga", 0.8361, 0.1718, 0.592], ["N", 0.1704, 0.6696, 0.5753], ["N", 0.3332, 0.0068, 0.5779], ["N", 0.1644, 0.1697, 0.5764], ["N", 0.3326, 0.5005, 0.5752], ["N", 0.5023, 0.8379, 0.5764], ["N", 0.5007, 0.3354, 0.5768], ["N", 0.6709, 0.672, 0.5756], ["N", 0.8319, 0.0042, 0.5762], ["N", 0.6667, 0.1688, 0.5775], ["N", 0.8349, 0.5032, 0.5759], ["N", 0.0054, 0.8364, 0.5758], ["N", 0.9994, 0.3337, 0.5749], ["Ga", 0.1673, 0.6673, 0.5347], ["Ga", 0.3334, 0.001, 0.536], ["Ga", 0.1668, 0.1672, 0.5352], ["Ga", 0.3326, 0.4999, 0.5347], ["Ga", 0.5007, 0.8342, 0.5353], ["Ga", 0.5, 0.3331, 0.5354], ["Ga", 0.6673, 0.6677, 0.5347], ["Ga", 0.8327, 0.001, 0.5354], ["Ga", 0.6671, 0.1667, 0.5359], ["Ga", 0.8333, 0.5002, 0.5348], ["Ga", 0.0014, 0.8339, 0.5348], ["Ga", 0.9996, 0.3322, 0.5346], ["N", 0.0, 0.5, 0.5217], ["N", 0.1667, 0.8333, 0.5217], ["N", 0.0, 0.0, 0.5217], ["N", 0.1667, 0.3333, 0.5217], ["N", 0.3333, 0.6667, 0.5217], ["N", 0.3333, 0.1667, 0.5217], ["N", 0.5, 0.5, 0.5217], ["N", 0.6667, 0.8333, 0.5217], ["N", 0.5, 0.0, 0.5217], ["N", 0.6667, 0.3333, 0.5217], ["N", 0.8333, 0.6667, 0.5217], ["N", 0.8333, 0.1667, 0.5217], ["Ga", 0.0, 0.5, 0.4806], ["Ga", 0.1667, 0.8333, 0.4806], ["Ga", 0.0, 0.0, 0.4806], ["Ga", 0.1667, 0.3333, 0.4806], ["Ga", 0.3333, 0.6667, 0.4806], ["Ga", 0.3333, 0.1667, 0.4806], ["Ga", 0.5, 0.5, 0.4806], ["Ga", 0.6667, 0.8333, 0.4806], ["Ga", 0.5, 0.0, 0.4806], ["Ga", 0.6667, 0.3333, 0.4806], ["Ga", 0.8333, 0.6667, 0.4806], ["Ga", 0.8333, 0.1667, 0.4806], ["N", 0.1667, 0.6667, 0.4671], ["N", 0.3333, 1.0, 0.4671], ["N", 0.1667, 0.1667, 0.4671], ["N", 0.3333, 0.5, 0.4671], ["N", 0.5, 0.8333, 0.4671], ["N", 0.5, 0.3333, 0.4671], ["N", 0.6667, 0.6667, 0.4671], ["N", 0.8333, 1.0, 0.4671], ["N", 0.6667, 0.1667, 0.4671], ["N", 0.8333, 0.5, 0.4671], ["N", 0.0, 0.8333, 0.4671], ["N", 1.0, 0.3333, 0.4671], ["Ga", 0.1667, 0.6667, 0.426], ["Ga", 0.3333, 1.0, 0.426], ["Ga", 0.1667, 0.1667, 0.426], ["Ga", 0.3333, 0.5, 0.426], ["Ga", 0.5, 0.8333, 0.426], ["Ga", 0.5, 0.3333, 0.426], ["Ga", 0.6667, 0.6667, 0.426], ["Ga", 0.8333, 1.0, 0.426], ["Ga", 0.6667, 0.1667, 0.426], ["Ga", 0.8333, 0.5, 0.426], ["Ga", 0.0, 0.8333, 0.426], ["Ga", 1.0, 0.3333, 0.426], ["N", 0.0, 0.5, 0.4125], ["N", 0.1667, 0.8333, 0.4125], ["N", 0.0, 0.0, 0.4125], ["N", 0.1667, 0.3333, 0.4125], ["N", 0.3333, 0.6667, 0.4125], ["N", 0.3333, 0.1667, 0.4125], ["N", 0.5, 0.5, 0.4125], ["N", 0.6667, 0.8333, 0.4125], ["N", 0.5, 0.0, 0.4125], ["N", 0.6667, 0.3333, 0.4125], ["N", 0.8333, 0.6667, 0.4125], ["N", 0.8333, 0.1667, 0.4125], ["Ga", 0.0, 0.5, 0.3714], ["Ga", 0.1667, 0.8333, 0.3714], ["Ga", 0.0, 0.0, 0.3714], ["Ga", 0.1667, 0.3333, 0.3714], ["Ga", 0.3333, 0.6667, 0.3714], ["Ga", 0.3333, 0.1667, 0.3714], ["Ga", 0.5, 0.5, 0.3714], ["Ga", 0.6667, 0.8333, 0.3714], ["Ga", 0.5, 0.0, 0.3714], ["Ga", 0.6667, 0.3333, 0.3714], ["Ga", 0.8333, 0.6667, 0.3714], ["Ga", 0.8333, 0.1667, 0.3714], ["N", 0.1667, 0.6667, 0.3579], ["N", 0.3333, 1.0, 0.3579], ["N", 0.1667, 0.1667, 0.3579], ["N", 0.3333, 0.5, 0.3579], ["N", 0.5, 0.8333, 0.3579], ["N", 0.5, 0.3333, 0.3579], ["N", 0.6667, 0.6667, 0.3579], ["N", 0.8333, 1.0, 0.3579], ["N", 0.6667, 0.1667, 0.3579], ["N", 0.8333, 0.5, 0.3579], ["N", 0.0, 0.8333, 0.3579], ["N", 1.0, 0.3333, 0.3579], ["H", 0.3333, 1.0, 0.3365], ["H", 0.1667, 0.1667, 0.3365], ["H", 0.3333, 0.5, 0.3365], ["H", 0.5, 0.8333, 0.3365], ["H", 0.6667, 0.6667, 0.3365], ["H", 0.6667, 0.1667, 0.3365], ["H", 0.8333, 0.5, 0.3365], ["H", 0.0, 0.8333, 0.3365], ["H", 1.0, 0.3333, 0.3365], ["Ga", 0.9974, 0.5022, 0.0005], ["Ga", 0.1607, 0.8335, 0.0013], ["Ga", 0.0013, 0.0061, 0.9998], ["Ga", 0.1654, 0.3313, 0.0025], ["Ga", 0.329, 0.6639, 0.0002], ["Ga", 0.3337, 0.1722, 0.001], ["Ga", 0.4997, 0.5046, 0.9981], ["Ga", 0.6694, 0.8387, 0.9997], ["Ga", 0.4896, 0.998, 0.9965], ["Ga", 0.6648, 0.3355, 0.0005], ["Ga", 0.8325, 0.6714, 0.9997], ["Ga", 0.8274, 0.1697, 0.9993], ["N", 0.164, 0.668, 0.0141], ["N", 0.3295, 0.0002, 0.0132], ["N", 0.1639, 0.1667, 0.0152], ["N", 0.3325, 0.5, 0.0139], ["N", 0.4978, 0.8348, 0.0111], ["N", 0.5024, 0.3404, 0.0135], ["N", 0.6674, 0.672, 0.0137], ["N", 0.8336, 0.0057, 0.0133], ["N", 0.6569, 0.1624, 0.0126], ["N", 0.8329, 0.5046, 0.0134], ["N", 0.9958, 0.8382, 0.0139], ["N", 0.996, 0.3341, 0.0136], ["Ga", 0.1664, 0.6667, 0.0547], ["Ga", 0.3336, 0.0002, 0.0541], ["Ga", 0.166, 0.166, 0.0553], ["Ga", 0.3343, 0.5003, 0.0545], ["Ga", 0.5001, 0.8342, 0.0534], ["Ga", 0.5006, 0.3351, 0.0543], ["Ga", 0.6668, 0.6671, 0.0542], ["Ga", 0.8339, 0.0008, 0.0542], ["Ga", 0.6649, 0.1654, 0.0538], ["Ga", 0.8334, 0.5008, 0.0544], ["Ga", 0.9989, 0.834, 0.0546], ["Ga", 0.9992, 0.3332, 0.0545], ["N", 0.0, 0.5, 0.068], ["N", 0.1667, 0.8333, 0.068], ["N", 0.0, 0.0, 0.068], ["N", 0.1667, 0.3333, 0.068], ["N", 0.3333, 0.6667, 0.068], ["N", 0.3333, 0.1667, 0.068], ["N", 0.5, 0.5, 0.068], ["N", 0.6667, 0.8333, 0.068], ["N", 0.5, 0.0, 0.068], ["N", 0.6667, 0.3333, 0.068], ["N", 0.8333, 0.6667, 0.068], ["N", 0.8333, 0.1667, 0.068], ["Ga", 0.0, 0.5, 0.1092], ["Ga", 0.1667, 0.8333, 0.1092], ["Ga", 0.0, 0.0, 0.1092], ["Ga", 0.1667, 0.3333, 0.1092], ["Ga", 0.3333, 0.6667, 0.1092], ["Ga", 0.3333, 0.1667, 0.1092], ["Ga", 0.5, 0.5, 0.1092], ["Ga", 0.6667, 0.8333, 0.1092], ["Ga", 0.5, 0.0, 0.1092], ["Ga", 0.6667, 0.3333, 0.1092], ["Ga", 0.8333, 0.6667, 0.1092], ["Ga", 0.8333, 0.1667, 0.1092], ["N", 0.1667, 0.6667, 0.1226], ["N", 0.3333, 1.0, 0.1226], ["N", 0.1667, 0.1667, 0.1226], ["N", 0.3333, 0.5, 0.1226], ["N", 0.5, 0.8333, 0.1226], ["N", 0.5, 0.3333, 0.1226], ["N", 0.6667, 0.6667, 0.1226], ["N", 0.8333, 1.0, 0.1226], ["N", 0.6667, 0.1667, 0.1226], ["N", 0.8333, 0.5, 0.1226], ["N", 0.0, 0.8333, 0.1226], ["N", 1.0, 0.3333, 0.1226], ["Ga", 0.1667, 0.6667, 0.1638], ["Ga", 0.3333, 1.0, 0.1638], ["Ga", 0.1667, 0.1667, 0.1638], ["Ga", 0.3333, 0.5, 0.1638], ["Ga", 0.5, 0.8333, 0.1638], ["Ga", 0.5, 0.3333, 0.1638], ["Ga", 0.6667, 0.6667, 0.1638], ["Ga", 0.8333, 1.0, 0.1638], ["Ga", 0.6667, 0.1667, 0.1638], ["Ga", 0.8333, 0.5, 0.1638], ["Ga", 0.0, 0.8333, 0.1638], ["Ga", 1.0, 0.3333, 0.1638], ["N", 0.0, 0.5, 0.1772], ["N", 0.1667, 0.8333, 0.1772], ["N", 0.0, 0.0, 0.1772], ["N", 0.1667, 0.3333, 0.1772], ["N", 0.3333, 0.6667, 0.1772], ["N", 0.3333, 0.1667, 0.1772], ["N", 0.5, 0.5, 0.1772], ["N", 0.6667, 0.8333, 0.1772], ["N", 0.5, 0.0, 0.1772], ["N", 0.6667, 0.3333, 0.1772], ["N", 0.8333, 0.6667, 0.1772], ["N", 0.8333, 0.1667, 0.1772], ["Ga", 0.0, 0.5, 0.2184], ["Ga", 0.1667, 0.8333, 0.2184], ["Ga", 0.0, 0.0, 0.2184], ["Ga", 0.1667, 0.3333, 0.2184], ["Ga", 0.3333, 0.6667, 0.2184], ["Ga", 0.3333, 0.1667, 0.2184], ["Ga", 0.5, 0.5, 0.2184], ["Ga", 0.6667, 0.8333, 0.2184], ["Ga", 0.5, 0.0, 0.2184], ["Ga", 0.6667, 0.3333, 0.2184], ["Ga", 0.8333, 0.6667, 0.2184], ["Ga", 0.8333, 0.1667, 0.2184], ["N", 0.1667, 0.6667, 0.2318], ["N", 0.3333, 1.0, 0.2318], ["N", 0.1667, 0.1667, 0.2318], ["N", 0.3333, 0.5, 0.2318], ["N", 0.5, 0.8333, 0.2318], ["N", 0.5, 0.3333, 0.2318], ["N", 0.6667, 0.6667, 0.2318], ["N", 0.8333, 1.0, 0.2318], ["N", 0.6667, 0.1667, 0.2318], ["N", 0.8333, 0.5, 0.2318], ["N", 0.0, 0.8333, 0.2318], ["N", 1.0, 0.3333, 0.2318], ["H", 0.3333, 1.0, 0.2533], ["H", 0.1667, 0.1667, 0.2533], ["H", 0.3333, 0.5, 0.2533], ["H", 0.5, 0.8333, 0.2533], ["H", 0.6667, 0.6667, 0.2533], ["H", 0.6667, 0.1667, 0.2533], ["H", 0.8333, 0.5, 0.2533], ["H", 0.0, 0.8333, 0.2533], ["H", 1.0, 0.3333, 0.2533], ["Al", 0.3043, 0.6132, 0.7684], ["Nb", 0.4465, 0.3384, 0.8346], ["O", 0.0203, 0.0248, 0.8091], ["O", 0.7366, 0.3217, 0.7147], ["O", 0.3098, 0.2214, 0.6284], ["O", 0.9567, 0.3142, 0.9175], ["O", 0.159, 0.3259, 0.9631], ["O", 0.4517, 0.7705, 0.6735], ["O", 0.3638, 0.5708, 0.8679], ["O", 0.4593, 0.5924, 0.779], ["O", 0.3262, 0.1969, 0.9647], ["Nb", 0.3465, 0.9238, 0.9228], ["O", 0.5335, 0.0137, 0.7147], ["Nb", 0.4411, 0.7558, 0.8687], ["O", 0.8227, 0.5637, 0.6789], ["O", 0.7173, 0.8613, 0.9606], ["Nb", 0.2582, 0.8148, 0.8192], ["O", 0.8555, 0.1956, 0.6293], ["O", 0.3714, 0.3309, 0.7423], ["O", 0.2319, 0.4997, 0.9106], ["O", 0.6678, 0.5134, 0.7587], ["O", 0.8149, 0.157, 0.9605], ["Al", 0.0038, 0.3683, 0.7763], ["O", 0.1654, 0.4549, 0.7608], ["O", 0.8388, 0.7473, 0.8575], ["Nb", 0.8542, 0.5779, 0.7673], ["O", 0.3775, 0.3421, 0.8747], ["Al", 0.1853, 0.1405, 0.9433], ["O", 0.4782, 0.9863, 0.6298], ["O", 0.2786, 0.6257, 0.9629], ["O", 0.2901, 0.7864, 0.8561], ["Nb", 0.7289, 0.1686, 0.7307], ["Nb", 0.8086, 0.3475, 0.9332], ["O", 0.9645, 0.9615, 0.6256], ["O", 0.1451, 0.0524, 0.8643], ["Nb", 0.6469, 0.2192, 0.8642], ["O", 0.2552, 0.2897, 0.826], ["O", 0.092, 0.287, 0.8688], ["Al", 0.559, 0.6825, 0.8104], ["O", 0.6507, 0.4093, 0.8578], ["O", 0.8561, 0.6778, 0.6284], ["O", 0.8639, 0.0352, 0.9087], ["O", 0.3429, 0.7512, 0.7433], ["O", 0.361, 0.4683, 0.6725], ["O", 0.9384, 0.5867, 0.7322], ["O", 0.0114, 0.0429, 0.9598], ["Al", 0.7009, 0.9491, 0.8362], ["O", 0.6862, 0.7183, 0.9112], ["O", 0.9393, 0.7865, 0.7712], ["O", 0.3562, 0.6834, 0.6272], ["O", 0.4368, 0.8303, 0.9048], ["Nb", 0.5974, 0.1024, 0.8013], ["O", 0.2788, 0.1889, 0.6867], ["Al", 0.6753, 0.689, 0.9481], ["O", 0.281, 0.0103, 0.7355], ["Nb", 0.8318, 0.8295, 0.6497], ["Nb", 0.925, 0.8277, 0.8082], ["O", 0.2431, 0.6744, 0.7967], ["O", 0.395, 0.98, 0.8032], ["O", 0.7171, 0.0348, 0.8031], ["Nb", 0.3456, 0.8323, 0.6486], ["O", 0.649, 0.8396, 0.8686], ["O", 0.2131, 0.2365, 0.9118], ["O", 0.5644, 0.5547, 0.8321], ["Nb", 0.3536, 0.8945, 0.721], ["O", 0.9563, 0.8351, 0.9107], ["O", 0.8208, 0.6143, 0.8106], ["O", 0.4355, 0.969, 0.9577], ["O", 0.4994, 0.5353, 0.6251], ["O", 0.094, 0.8215, 0.8201], ["O", 0.7404, 0.8166, 0.8121], ["O", 0.8262, 0.2576, 0.8669], ["O", 0.9134, 0.9358, 0.6808], ["O", 0.674, 0.2644, 0.8211], ["O", 0.9384, 0.4197, 0.6734], ["O", 0.009, 0.2821, 0.8079], ["Nb", 0.4996, 0.6468, 0.6551], ["O", 0.8029, 0.0923, 0.7055], ["Al", 0.991, 0.3276, 0.6479], ["O", 0.8766, 0.5345, 0.9185], ["O", 0.6759, 0.825, 0.6293], ["Al", 0.7306, 0.5761, 0.8428], ["Al", 0.4901, 0.4464, 0.7678], ["O", 0.9908, 0.4845, 0.9609], ["Nb", 0.8518, 0.5071, 0.6444], ["O", 0.227, 0.0227, 0.922], ["Al", 0.2563, 0.3916, 0.8872], ["Nb", 0.2919, 0.1385, 0.8864], ["Nb", 0.248, 0.2949, 0.6562], ["Al", 0.8503, 0.0298, 0.9467], ["O", 0.9159, 0.4652, 0.7822], ["O", 0.1889, 0.8072, 0.6282], ["O", 0.4261, 0.1727, 0.8492], ["Nb", 0.1484, 0.4668, 0.9443], ["O", 0.8776, 0.0509, 0.8538], ["O", 0.8821, 0.2389, 0.7535], ["O", 0.2709, 0.85, 0.6854], ["O", 0.5232, 0.5594, 0.9619], ["O", 0.5006, 0.7874, 0.8264], ["O", 0.8259, 0.6805, 0.9601], ["O", 0.6956, 0.3372, 0.9627], ["Al", 0.926, 0.1981, 0.8867], ["Nb", 0.0597, 0.1868, 0.8315], ["O", 0.6901, 0.3715, 0.6286], ["O", 0.0569, 0.2345, 0.6728], ["Nb", 0.8161, 0.8497, 0.8879], ["O", 0.1686, 0.7552, 0.9156], ["O", 0.4258, 0.0617, 0.8937], ["Nb", 0.9958, 0.7191, 0.9328], ["O", 0.1079, 0.8055, 0.9644], ["O", 0.9997, 0.4907, 0.6256], ["O", 0.1537, 0.3551, 0.6284], ["O", 0.5936, 0.0364, 0.8494], ["O", 0.4722, 0.3373, 0.7961], ["Al", 0.8765, 0.4788, 0.7027], ["O", 0.674, 0.2587, 0.9059], ["Nb", 0.2541, 0.163, 0.7251], ["O", 0.6035, 0.1402, 0.7632], ["O", 0.6642, 0.6897, 0.6724], ["O", 0.0715, 0.1184, 0.7258], ["Al", 0.9556, 0.0952, 0.6973]]}, "structure_after_r2scan": {"lattice_angstrom": [[9.567, 5.524, 0.0], [-9.567, 5.524, 0.0], [0.0, 0.0, 47.573]], "sites_fractional": [["Ga", 0.0044, 0.5017, 0.5863], ["Ga", 0.1681, 0.8314, 0.5886], ["Ga", 0.9934, 0.9954, 0.5888], ["Ga", 0.1637, 0.3339, 0.5901], ["Ga", 0.3352, 0.6648, 0.5889], ["Ga", 0.33, 0.1677, 0.5899], ["Ga", 0.4964, 0.4965, 0.5909], ["Ga", 0.6661, 0.831, 0.5908], ["Ga", 0.5004, 0.0001, 0.5902], ["Ga", 0.667, 0.3314, 0.5892], ["Ga", 0.8353, 0.6644, 0.5889], ["Ga", 0.8363, 0.1678, 0.5919], ["N", 0.172, 0.6682, 0.5749], ["N", 0.3341, 0.0029, 0.5769], ["N", 0.161, 0.1647, 0.5768], ["N", 0.3322, 0.4975, 0.5762], ["N", 0.5018, 0.8338, 0.5766], ["N", 0.5, 0.3326, 0.577], ["N", 0.6661, 0.6628, 0.5772], ["N", 0.8283, 0.9986, 0.5764], ["N", 0.6675, 0.1651, 0.5773], ["N", 0.8332, 0.4989, 0.5754], ["N", 0.0013, 0.8309, 0.5761], ["N", 1.0, 0.3326, 0.5755], ["Ga", 0.168, 0.6672, 0.5344], ["Ga", 0.3339, 0.0009, 0.5354], ["Ga", 0.1658, 0.1666, 0.5354], ["Ga", 0.3329, 0.4995, 0.5352], ["Ga", 0.5008, 0.8337, 0.5355], ["Ga", 0.5002, 0.3337, 0.5355], ["Ga", 0.6663, 0.6662, 0.5357], ["Ga", 0.8319, 1.0, 0.5355], ["Ga", 0.6673, 0.1661, 0.5358], ["Ga", 0.8329, 0.5, 0.5346], ["Ga", 0.0002, 0.8329, 0.5349], ["Ga", 0.9999, 0.3323, 0.5349], ["N", 0.0, 0.5, 0.5217], ["N", 0.1667, 0.8333, 0.5217], ["N", 0.0, 0.0, 0.5217], ["N", 0.1667, 0.3333, 0.5217], ["N", 0.3333, 0.6667, 0.5217], ["N", 0.3333, 0.1667, 0.5217], ["N", 0.5, 0.5, 0.5217], ["N", 0.6667, 0.8333, 0.5217], ["N", 0.5, 0.0, 0.5217], ["N", 0.6667, 0.3333, 0.5217], ["N", 0.8333, 0.6667, 0.5217], ["N", 0.8333, 0.1667, 0.5217], ["Ga", 0.0, 0.5, 0.4806], ["Ga", 0.1667, 0.8333, 0.4806], ["Ga", 0.0, 0.0, 0.4806], ["Ga", 0.1667, 0.3333, 0.4806], ["Ga", 0.3333, 0.6667, 0.4806], ["Ga", 0.3333, 0.1667, 0.4806], ["Ga", 0.5, 0.5, 0.4806], ["Ga", 0.6667, 0.8333, 0.4806], ["Ga", 0.5, 0.0, 0.4806], ["Ga", 0.6667, 0.3333, 0.4806], ["Ga", 0.8333, 0.6667, 0.4806], ["Ga", 0.8333, 0.1667, 0.4806], ["N", 0.1667, 0.6667, 0.4671], ["N", 0.3333, 1.0, 0.4671], ["N", 0.1667, 0.1667, 0.4671], ["N", 0.3333, 0.5, 0.4671], ["N", 0.5, 0.8333, 0.4671], ["N", 0.5, 0.3333, 0.4671], ["N", 0.6667, 0.6667, 0.4671], ["N", 0.8333, 1.0, 0.4671], ["N", 0.6667, 0.1667, 0.4671], ["N", 0.8333, 0.5, 0.4671], ["N", 0.0, 0.8333, 0.4671], ["N", 1.0, 0.3333, 0.4671], ["Ga", 0.1667, 0.6667, 0.426], ["Ga", 0.3333, 1.0, 0.426], ["Ga", 0.1667, 0.1667, 0.426], ["Ga", 0.3333, 0.5, 0.426], ["Ga", 0.5, 0.8333, 0.426], ["Ga", 0.5, 0.3333, 0.426], ["Ga", 0.6667, 0.6667, 0.426], ["Ga", 0.8333, 1.0, 0.426], ["Ga", 0.6667, 0.1667, 0.426], ["Ga", 0.8333, 0.5, 0.426], ["Ga", 0.0, 0.8333, 0.426], ["Ga", 1.0, 0.3333, 0.426], ["N", 0.0, 0.5, 0.4125], ["N", 0.1667, 0.8333, 0.4125], ["N", 0.0, 0.0, 0.4125], ["N", 0.1667, 0.3333, 0.4125], ["N", 0.3333, 0.6667, 0.4125], ["N", 0.3333, 0.1667, 0.4125], ["N", 0.5, 0.5, 0.4125], ["N", 0.6667, 0.8333, 0.4125], ["N", 0.5, 0.0, 0.4125], ["N", 0.6667, 0.3333, 0.4125], ["N", 0.8333, 0.6667, 0.4125], ["N", 0.8333, 0.1667, 0.4125], ["Ga", 0.0, 0.5, 0.3714], ["Ga", 0.1667, 0.8333, 0.3714], ["Ga", 0.0, 0.0, 0.3714], ["Ga", 0.1667, 0.3333, 0.3714], ["Ga", 0.3333, 0.6667, 0.3714], ["Ga", 0.3333, 0.1667, 0.3714], ["Ga", 0.5, 0.5, 0.3714], ["Ga", 0.6667, 0.8333, 0.3714], ["Ga", 0.5, 0.0, 0.3714], ["Ga", 0.6667, 0.3333, 0.3714], ["Ga", 0.8333, 0.6667, 0.3714], ["Ga", 0.8333, 0.1667, 0.3714], ["N", 0.1667, 0.6667, 0.3579], ["N", 0.3333, 1.0, 0.3579], ["N", 0.1667, 0.1667, 0.3579], ["N", 0.3333, 0.5, 0.3579], ["N", 0.5, 0.8333, 0.3579], ["N", 0.5, 0.3333, 0.3579], ["N", 0.6667, 0.6667, 0.3579], ["N", 0.8333, 1.0, 0.3579], ["N", 0.6667, 0.1667, 0.3579], ["N", 0.8333, 0.5, 0.3579], ["N", 0.0, 0.8333, 0.3579], ["N", 1.0, 0.3333, 0.3579], ["H", 0.3333, 1.0, 0.3365], ["H", 0.1667, 0.1667, 0.3365], ["H", 0.3333, 0.5, 0.3365], ["H", 0.5, 0.8333, 0.3365], ["H", 0.6667, 0.6667, 0.3365], ["H", 0.6667, 0.1667, 0.3365], ["H", 0.8333, 0.5, 0.3365], ["H", 0.0, 0.8333, 0.3365], ["H", 1.0, 0.3333, 0.3365], ["Ga", 0.9978, 0.4996, 0.0002], ["Ga", 0.1645, 0.8307, 0.0002], ["Ga", 0.0047, 0.0059, 0.0007], ["Ga", 0.1657, 0.3345, 0.0024], ["Ga", 0.3315, 0.6649, 0.9992], ["Ga", 0.3352, 0.1714, 0.0017], ["Ga", 0.5021, 0.504, 0.9982], ["Ga", 0.6722, 0.8371, 0.9999], ["Ga", 0.4921, 0.9956, 0.9976], ["Ga", 0.665, 0.3324, 0.0004], ["Ga", 0.8342, 0.668, 0.0011], ["Ga", 0.8293, 0.1678, 0.9992], ["N", 0.1653, 0.6652, 0.0138], ["N", 0.3308, 0.9982, 0.0132], ["N", 0.1661, 0.1695, 0.0151], ["N", 0.3353, 0.5019, 0.0134], ["N", 0.501, 0.8331, 0.0115], ["N", 0.5041, 0.3394, 0.0136], ["N", 0.6702, 0.6713, 0.014], ["N", 0.8362, 0.0049, 0.0133], ["N", 0.6597, 0.1609, 0.0126], ["N", 0.8327, 0.5007, 0.0136], ["N", 0.0007, 0.8367, 0.0133], ["N", 0.9947, 0.3325, 0.0138], ["Ga", 0.1665, 0.6662, 0.0545], ["Ga", 0.3333, 0.9995, 0.0542], ["Ga", 0.1664, 0.167, 0.0553], ["Ga", 0.3345, 0.5009, 0.0543], ["Ga", 0.5001, 0.8335, 0.0536], ["Ga", 0.5011, 0.3352, 0.0543], ["Ga", 0.6668, 0.6671, 0.0544], ["Ga", 0.8339, 0.001, 0.0543], ["Ga", 0.6653, 0.1652, 0.0539], ["Ga", 0.8334, 0.5001, 0.0546], ["Ga", 0.0002, 0.834, 0.0545], ["Ga", 0.9987, 0.3331, 0.0546], ["N", 0.0, 0.5, 0.068], ["N", 0.1667, 0.8333, 0.068], ["N", 0.0, 0.0, 0.068], ["N", 0.1667, 0.3333, 0.068], ["N", 0.3333, 0.6667, 0.068], ["N", 0.3333, 0.1667, 0.068], ["N", 0.5, 0.5, 0.068], ["N", 0.6667, 0.8333, 0.068], ["N", 0.5, 0.0, 0.068], ["N", 0.6667, 0.3333, 0.068], ["N", 0.8333, 0.6667, 0.068], ["N", 0.8333, 0.1667, 0.068], ["Ga", 0.0, 0.5, 0.1092], ["Ga", 0.1667, 0.8333, 0.1092], ["Ga", 0.0, 0.0, 0.1092], ["Ga", 0.1667, 0.3333, 0.1092], ["Ga", 0.3333, 0.6667, 0.1092], ["Ga", 0.3333, 0.1667, 0.1092], ["Ga", 0.5, 0.5, 0.1092], ["Ga", 0.6667, 0.8333, 0.1092], ["Ga", 0.5, 0.0, 0.1092], ["Ga", 0.6667, 0.3333, 0.1092], ["Ga", 0.8333, 0.6667, 0.1092], ["Ga", 0.8333, 0.1667, 0.1092], ["N", 0.1667, 0.6667, 0.1226], ["N", 0.3333, 1.0, 0.1226], ["N", 0.1667, 0.1667, 0.1226], ["N", 0.3333, 0.5, 0.1226], ["N", 0.5, 0.8333, 0.1226], ["N", 0.5, 0.3333, 0.1226], ["N", 0.6667, 0.6667, 0.1226], ["N", 0.8333, 1.0, 0.1226], ["N", 0.6667, 0.1667, 0.1226], ["N", 0.8333, 0.5, 0.1226], ["N", 0.0, 0.8333, 0.1226], ["N", 1.0, 0.3333, 0.1226], ["Ga", 0.1667, 0.6667, 0.1638], ["Ga", 0.3333, 1.0, 0.1638], ["Ga", 0.1667, 0.1667, 0.1638], ["Ga", 0.3333, 0.5, 0.1638], ["Ga", 0.5, 0.8333, 0.1638], ["Ga", 0.5, 0.3333, 0.1638], ["Ga", 0.6667, 0.6667, 0.1638], ["Ga", 0.8333, 1.0, 0.1638], ["Ga", 0.6667, 0.1667, 0.1638], ["Ga", 0.8333, 0.5, 0.1638], ["Ga", 0.0, 0.8333, 0.1638], ["Ga", 1.0, 0.3333, 0.1638], ["N", 0.0, 0.5, 0.1772], ["N", 0.1667, 0.8333, 0.1772], ["N", 0.0, 0.0, 0.1772], ["N", 0.1667, 0.3333, 0.1772], ["N", 0.3333, 0.6667, 0.1772], ["N", 0.3333, 0.1667, 0.1772], ["N", 0.5, 0.5, 0.1772], ["N", 0.6667, 0.8333, 0.1772], ["N", 0.5, 0.0, 0.1772], ["N", 0.6667, 0.3333, 0.1772], ["N", 0.8333, 0.6667, 0.1772], ["N", 0.8333, 0.1667, 0.1772], ["Ga", 0.0, 0.5, 0.2184], ["Ga", 0.1667, 0.8333, 0.2184], ["Ga", 0.0, 0.0, 0.2184], ["Ga", 0.1667, 0.3333, 0.2184], ["Ga", 0.3333, 0.6667, 0.2184], ["Ga", 0.3333, 0.1667, 0.2184], ["Ga", 0.5, 0.5, 0.2184], ["Ga", 0.6667, 0.8333, 0.2184], ["Ga", 0.5, 0.0, 0.2184], ["Ga", 0.6667, 0.3333, 0.2184], ["Ga", 0.8333, 0.6667, 0.2184], ["Ga", 0.8333, 0.1667, 0.2184], ["N", 0.1667, 0.6667, 0.2318], ["N", 0.3333, 1.0, 0.2318], ["N", 0.1667, 0.1667, 0.2318], ["N", 0.3333, 0.5, 0.2318], ["N", 0.5, 0.8333, 0.2318], ["N", 0.5, 0.3333, 0.2318], ["N", 0.6667, 0.6667, 0.2318], ["N", 0.8333, 1.0, 0.2318], ["N", 0.6667, 0.1667, 0.2318], ["N", 0.8333, 0.5, 0.2318], ["N", 0.0, 0.8333, 0.2318], ["N", 1.0, 0.3333, 0.2318], ["H", 0.3333, 1.0, 0.2533], ["H", 0.1667, 0.1667, 0.2533], ["H", 0.3333, 0.5, 0.2533], ["H", 0.5, 0.8333, 0.2533], ["H", 0.6667, 0.6667, 0.2533], ["H", 0.6667, 0.1667, 0.2533], ["H", 0.8333, 0.5, 0.2533], ["H", 0.0, 0.8333, 0.2533], ["H", 1.0, 0.3333, 0.2533], ["Al", 0.3348, 0.5775, 0.767], ["Nb", 0.4676, 0.3031, 0.8379], ["O", 0.0484, 0.9834, 0.8109], ["O", 0.7621, 0.2746, 0.7139], ["O", 0.3101, 0.1946, 0.6277], ["O", 0.9719, 0.325, 0.9181], ["O", 0.1538, 0.3585, 0.9645], ["O", 0.4315, 0.7541, 0.6778], ["O", 0.3958, 0.5337, 0.8719], ["O", 0.4859, 0.5539, 0.779], ["O", 0.3266, 0.1897, 0.9653], ["Nb", 0.3218, 0.8621, 0.9296], ["O", 0.5804, 0.968, 0.7135], ["Nb", 0.4556, 0.7166, 0.8746], ["O", 0.8345, 0.5295, 0.6813], ["O", 0.7269, 0.8567, 0.961], ["Nb", 0.2896, 0.7808, 0.8193], ["O", 0.8646, 0.1875, 0.6291], ["O", 0.4073, 0.2909, 0.7432], ["O", 0.2462, 0.4605, 0.9125], ["O", 0.6933, 0.4612, 0.7626], ["O", 0.8204, 0.1532, 0.9597], ["Al", 0.0367, 0.3292, 0.779], ["O", 0.1962, 0.415, 0.7628], ["O", 0.847, 0.7189, 0.8587], ["Nb", 0.8827, 0.5333, 0.7696], ["O", 0.3991, 0.3031, 0.8777], ["Al", 0.1876, 0.104, 0.9439], ["O", 0.4821, 0.9837, 0.6295], ["O", 0.293, 0.6532, 0.9609], ["O", 0.3113, 0.7378, 0.856], ["Nb", 0.7665, 0.1296, 0.7312], ["Nb", 0.8016, 0.3236, 0.9339], ["O", 0.9377, 0.937, 0.6251], ["O", 0.1604, 0.0177, 0.8665], ["Nb", 0.6823, 0.203, 0.8629], ["O", 0.2742, 0.2472, 0.8298], ["O", 0.1112, 0.2548, 0.871], ["Al", 0.5834, 0.6493, 0.8105], ["O", 0.6791, 0.3833, 0.858], ["O", 0.8426, 0.6507, 0.63], ["O", 0.8882, 0.0334, 0.9097], ["O", 0.3675, 0.7095, 0.7397], ["O", 0.3611, 0.4729, 0.6766], ["O", 0.9567, 0.5352, 0.7336], ["O", 0.0181, 0.0379, 0.9608], ["Al", 0.7061, 0.9226, 0.8399], ["O", 0.7086, 0.7147, 0.9121], ["O", 0.9683, 0.7402, 0.7705], ["O", 0.3572, 0.6793, 0.6283], ["O", 0.4216, 0.769, 0.9094], ["Nb", 0.6225, 0.0721, 0.801], ["O", 0.334, 0.2074, 0.684], ["Al", 0.6859, 0.6853, 0.9483], ["O", 0.3475, 0.9919, 0.7293], ["Nb", 0.8247, 0.7986, 0.6501], ["Nb", 0.9494, 0.7886, 0.8068], ["O", 0.2877, 0.6532, 0.7947], ["O", 0.4225, 0.955, 0.8051], ["O", 0.7343, 0.9958, 0.805], ["Nb", 0.3378, 0.8321, 0.647], ["O", 0.6624, 0.8294, 0.8735], ["O", 0.2243, 0.199, 0.9127], ["O", 0.5847, 0.5187, 0.8324], ["Nb", 0.3983, 0.8513, 0.7147], ["O", 0.9694, 0.8051, 0.9105], ["O", 0.8549, 0.5786, 0.813], ["O", 0.4426, 0.955, 0.959], ["O", 0.458, 0.4848, 0.6294], ["O", 0.1232, 0.7791, 0.8193], ["O", 0.7665, 0.7637, 0.8065], ["O", 0.8575, 0.231, 0.8667], ["O", 0.936, 0.893, 0.6798], ["O", 0.7031, 0.239, 0.8194], ["O", 0.9546, 0.3896, 0.6719], ["O", 0.0326, 0.2365, 0.8102], ["Nb", 0.4873, 0.6399, 0.6569], ["O", 0.8525, 0.0627, 0.7062], ["Al", 0.0021, 0.2805, 0.6515], ["O", 0.8504, 0.5029, 0.9181], ["O", 0.6557, 0.7912, 0.6296], ["Al", 0.7533, 0.5499, 0.8434], ["Al", 0.5152, 0.4034, 0.7705], ["O", 0.9846, 0.4913, 0.9605], ["Nb", 0.8551, 0.4763, 0.6456], ["O", 0.2274, 0.9848, 0.9255], ["Al", 0.2788, 0.3553, 0.8898], ["Nb", 0.3063, 0.0956, 0.8894], ["Nb", 0.288, 0.3032, 0.6544], ["Al", 0.8585, 0.0237, 0.9469], ["O", 0.954, 0.4304, 0.7853], ["O", 0.1884, 0.815, 0.6267], ["O", 0.458, 0.1426, 0.854], ["Nb", 0.1586, 0.4911, 0.941], ["O", 0.8903, 0.9941, 0.8532], ["O", 0.9149, 0.2061, 0.7551], ["O", 0.2865, 0.8636, 0.6825], ["O", 0.5336, 0.556, 0.9619], ["O", 0.5363, 0.7569, 0.829], ["O", 0.8353, 0.6713, 0.9612], ["O", 0.6881, 0.3188, 0.9624], ["Al", 0.9598, 0.2028, 0.892], ["Nb", 0.0787, 0.1406, 0.8349], ["O", 0.6917, 0.3514, 0.6282], ["O", 0.0869, 0.2011, 0.6718], ["Nb", 0.8409, 0.8378, 0.8871], ["O", 0.1443, 0.6739, 0.9182], ["O", 0.3957, 0.9791, 0.8973], ["Nb", 0.9852, 0.6788, 0.9344], ["O", 0.1356, 0.7984, 0.9617], ["O", 0.0131, 0.5213, 0.6247], ["O", 0.1605, 0.3447, 0.6297], ["O", 0.6137, 0.0168, 0.8492], ["O", 0.486, 0.2931, 0.7991], ["Al", 0.8925, 0.4392, 0.7032], ["O", 0.6789, 0.2176, 0.9046], ["Nb", 0.3089, 0.1372, 0.7209], ["O", 0.633, 0.0946, 0.762], ["O", 0.6542, 0.6826, 0.6741], ["O", 0.1214, 0.0743, 0.7227], ["Al", 0.9996, 0.0576, 0.6966]]}, "definitions": "The barrier for holes is the channel's valence edge less the insulator's, and that for electrons is the insulator's conduction edge less the channel's. By our own rule, the glass's valence edge passes over one filled level for every 20 anions, which in oxides usually puts it 0.2 to 0.7 eV under the highest, and with nitrogen can put it further. Its conduction edge passes over up to as many empty levels that are spread over fewer than ten atoms.", "run_times": ["r²SCAN and HSE06 on the channel's crystal (4 atoms): 11 s on 16 vCPUs (Intel Xeon).", "melt, quench and vibrations of the glass with PET-MAD, 6 runs (105 atoms): 887 to 981 s each on 4 vCPUs (Intel Xeon).", "r²SCAN relaxation of the glass in the DFT code, 6 runs (105 atoms): 125 to 718 s each on 16 vCPUs (AMD EPYC, Intel Xeon).", "levels of the glass in the DFT code, once with HSE06 and twice with dielectric-dependent PBE0, 6 runs (105 atoms): 216 to 379 s each on 16 vCPUs (AMD EPYC).", "melt and quench of the insulator on the channel with PET-MAD, 10 runs (289 atoms): 670 to 1,972 s each on 16 vCPUs (AMD EPYC, Intel Xeon).", "r²SCAN relaxation of the stack in the DFT code, 10 runs (379 atoms): 391 to 1,226 s each on 16 vCPUs (AMD EPYC, Intel Xeon)."]}